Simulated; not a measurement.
{"formula": "RbScIn2Br6", "space_group": "R-3", "property": "band gap", "method": {"name": "HSE06, without phonons or spin–orbit coupling, but for the values that name the coupling", "program": "dft", "known_error": "In our tests on 31 oxides and halides of Zn, Cd, Ga, In, Ge, Sn or Sb, HSE06's gap was nearly always narrower than the measured one, by 0.55 eV on average."}, "notes": ["Coordinates of k are in the reciprocal axes of the conventional cell."], "structure": {"cell": {"a": 8.526, "c": 16.943}, "sites": [["Rb", "3a", 0, 0, 0], ["Sc", "3b", 0, 0, 0.5], ["In", "6c", 0, 0, 0.2707], ["Br", "18f", 0.0307, 0.2646, 0.5917]], "relaxed_in": "r²SCAN+rVV10", "starting_structure": "a calculated one from the Alexandria database"}, "values": {"band_gap_eV": 3.63, "gap_type": "indirect", "valence_top_at": "zone-boundary point k = (0, 0, 1.5)", "conduction_bottom_at": "Γ", "least_direct_gap_eV": 3.67, "least_direct_gap_at": "zone-boundary point k = (0, 0, 1.5)", "band_gap_with_spin_orbit_eV": 3.61}, "ground_state": {"method": "r²SCAN+rVV10", "program": "dft", "energy_above_hull_meV_per_atom": 43, "band_gap_eV": 2.87, "magnetic_order": "none"}, "notes_on_the_results": {"notes": ["The gap with spin–orbit coupling is HSE06's, less the 0.02 eV that the coupling takes from the gap in r²SCAN on this structure.", "The remaining notes are on the crystal's structure and ground state.", "The crystal's relaxation began in space group R3 with 10 atoms in the primitive cell, and ended within 0.03 Å of the higher symmetry of space group R-3."]}, "run_times": {"this_property": ["HSE06 single point with band energies (10 atoms, 3×3×3 k-mesh, bands at 3 k-points): 14 s on 16 vCPUs (AMD EPYC).", "r²SCAN single point, 2 runs (10 atoms): 8 s (3×3×3 k-mesh) and 18 s (5×5×5 k-mesh) on 4 vCPUs (Intel Xeon).", "r²SCAN single point with band energies, 2 runs (10 atoms, 3×3×3 k-mesh): 15 s (bands at 14 k-points) and 32 s (bands at 47 k-points) on 4 vCPUs (Intel Xeon).", "r²SCAN+SOC single point with band energies (10 atoms, 3×3×3 k-mesh, with a search for the band edges over many further k-points): 16 s on 16 vCPUs (Intel Xeon).", "Together these used 13 vCPU-minutes.", "Of these, the runs added for a study of the band edges with spin–orbit coupling (methods run: r²SCAN, r²SCAN+SOC) used 9.1 vCPU-minutes.", "A calculation may also rest on runs that weren't added for it."]}}